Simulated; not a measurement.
{"formula": "Ti4V2O9", "space_group": "Cc", "property": "surface energy and band edges", "of": {"face": "(1 1 0)", "terminations": ["V4O6, with Ti4O5 at 1.45 Å beneath it as cut", "Ti4O6, with O at 1.24 Å beneath it as cut"]}, "method": {"name": "r²SCAN+U (U = 1.4 eV on Ti and 1 eV on V) on a slab", "program": "dft"}, "notes": ["The cut breaks 11.2 Ti–O (1.92 to 2.16 Å) and 11.2 V–O (2.08 to 2.15 Å) bonds per nm², for the two new faces together.", "The slab's two sides differ, so its energy and stress are their means, and any pair of numbers is in the order of the terminations.", "In the slab, the orbitals that have a U started from the crystal's own filling. The free atoms were slightly shaken. The outer ions' other fillings weren't searched, and one may lie lower.", "The slab is bare and stoichiometric. A learned potential (PET-OMat) chose its cut and starting positions, from which r²SCAN+U relaxed it, with its middle held.", "The remaining notes are on the crystal's structure and ground state.", "In our tests on oxides, the gap in r²SCAN with a U missed measured ones by 0.5 eV on average, and was about as often too wide as too narrow.", "r²SCAN+U can choose the wrong magnetic order, or give one to a crystal that really has none.", "With a U, an order of the d orbitals can distort a crystal far more than it really does."], "caution": "Some of these results are doubtful; see the notes after them.", "structure": {"cell": {"a": 8.812, "b": 5.121, "c": 14.045, "beta": 90.64}, "sites": [["Ti", "4a", 0, 0.0002, 0], ["Ti", "4a", 0.0005, 0.0136, 0.295], ["Ti", "4a", 0.3325, 0.0097, 0.134], ["Ti", "4a", 0.3393, 0.0008, 0.8361], ["V", "4a", 0.1687, 0.4951, 0.4676], ["V", "4a", 0.171, 0.4874, 0.661], ["O", "4a", 0.0123, 0.3241, 0.5641], ["O", "4a", 0.1495, 0.1365, 0.398], ["O", "4a", 0.1665, 0.1844, 0.0653], ["O", "4a", 0.1782, 0.1336, 0.737], ["O", "4a", 0.334, 0.3411, 0.5632], ["O", "4a", 0.3437, 0.3186, 0.2356], ["O", "4a", 0.3567, 0.3516, 0.8992], ["O", "4a", 0.4841, 0.1583, 0.7313], ["O", "4a", 0.4973, 0.1987, 0.3964]], "relaxed_in": "r²SCAN+U (U = 1.4 eV on Ti and 1 eV on V)", "starting_structure": "a calculated one from the Alexandria database", "slab": {"atoms": 180, "thickness_A": 13.3, "surface_cell": {"a": 10.19, "b": 14.04, "gamma": 89.5}}}, "values": {"mean_surface_energy_J_per_m2": null, "ionisation_energy_eV": null, "electron_affinity_eV": null}, "ground_state": {"method": "r²SCAN+U", "program": "dft", "energy_above_hull_meV_per_atom": 9, "magnetic_order": "antiferromagnetic"}, "notes_on_the_results": {"notes": ["Those differ slightly, which adds to the error of any difference between the runs, and can by itself fail a check.", "The slab, or the cell that it's set against, may not have kept the crystal's state of spins and orbitals. So its figures are unreliable, and none is given as a value.", "The remaining notes are on the crystal's structure and ground state.", "The crystal's relaxation began in space group P-3c1 with 30 atoms in the primitive cell, and didn't keep that symmetry."], "on_the_method": {"known_error": "None applies, since it gives no value."}}, "run_times": {"this_property": ["The learned potential PET-OMat, first guess at the structure, which DFT may not use (60 atoms): 11 s on 4 vCPUs (Intel Xeon).", "The learned potential PET-OMat, screening and relaxations of candidate slabs, 7 runs: from 14 s (at most 96 atoms) to 20 min (at most 200 atoms, 12 faces) on 16 vCPUs (AMD EPYC), summing to 31 min.", "r²SCAN+U single point, 8 runs (spin-polarised): from 94 s (60 atoms, 48 k-points) to 26 min (120 atoms, 24 k-points, cell with vacuum) on 16 vCPUs, summing to 55 min.", "r²SCAN+U single point, 6 runs (spin-polarised): from 12 min (60 atoms, 360 k-points) to 5.9 h (300 atoms, 24 k-points, cell with vacuum) on 32 vCPUs, summing to 8.3 h.", "r²SCAN+U relaxation in a fixed cell, 4 runs (60 atoms, spin-polarised): from 6.7 min (48 k-points, 7 steps) to 17 min (72 k-points, 7 steps) on 16 vCPUs (AMD EPYC), summing to 45 min.", "r²SCAN+U relaxation in a fixed cell, 3 runs (spin-polarised): from 18 min (60 atoms, 385 k-points, 8 steps) to 44 min (120 atoms, 40 k-points, cell with vacuum, 8 steps) on 32 vCPUs, summing to 1.7 h.", "r²SCAN+U single point with band energies (120 atoms, 77 k-points, bands at 29 k-points, spin-polarised, cell with vacuum): 19 min on 32 vCPUs (AMD EPYC).", "r²SCAN+U single point with band energies, 2 runs (60 atoms, bands at 1 k-point, spin-polarised): 42 s (18 k-points) and 66 s (30 k-points) on 16 vCPUs (AMD EPYC).", "HSE06 single point with band energies (60 atoms, 12 k-points, bands at 6 k-points, spin-polarised): 4.1 min on 32 vCPUs (AMD EPYC).", "HSE06 single point, unfinished (60 atoms, 12 k-points, spin-polarised, cell with vacuum): 20 h on 16 vCPUs (AMD EPYC).", "r²SCAN+U single point, unfinished, 2 runs (spin-polarised, cell with vacuum): 65 min (300 atoms, 6 k-points) and 99 min (180 atoms, 44 k-points) on 32 vCPUs.", "r²SCAN+U single point, with its SCF unconverged (180 atoms, 12 k-points, spin-polarised, cell with vacuum): 77 min on 32 vCPUs (Intel Xeon).", "r²SCAN+U single point, out of memory, 2 runs (180 atoms, spin-polarised, cell with vacuum): 40 s (44 k-points) and 77 s (12 k-points) on 32 vCPUs (AMD EPYC).", "r²SCAN+U single point (180 atoms, 12 k-points, spin-polarised, cell with vacuum): 47 min on 32 vCPUs (AMD EPYC).", "Together these used 841 vCPU-hours.", "These runs were for 5 cuts of its faces together."]}}